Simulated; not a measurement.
{"formula": "BiSBr", "space_group": "Pnma", "property": "dielectric response", "method": {"name": "r²SCAN perturbation theory for the field, and r²SCAN+rVV10 finite displacements for the vibrations, at 0 K", "program": "dft", "known_error": "In our tests of r²SCAN on salts of Pb or Bi, without spin–orbit coupling, the static permittivity was typically 17% from the measured one and up to 68% (12 crystals), and no electronic permittivity under 10 was compared with a measurement."}, "notes": ["The indices and the reflectance, at normal incidence, hold well below the gap and above the vibrations, and the polarisability is by Clausius and Mossotti's relation. A single permittivity is a mean over directions, and the single index and the reflectance follow from the mean electronic permittivity. The principal indices are listed lowest first, and the birefringence is their spread.", "Tensors have x along a and y in the plane of a and b, and a Born tensor is that of the atom at its site's listed position, with a row for each direction of the field.", "The listed frequencies are harmonic, at Γ and transverse, with each degenerate set given once. Stability away from Γ wasn't calculated.", "The remaining notes are on the crystal's structure and ground state.", "Without spin–orbit coupling, the gap in r²SCAN+rVV10 of a compound of Pb, Bi or Po can be far wider than the real one, as it is in PbTe and Bi₂Te₃.", "With spin–orbit coupling a gap in r²SCAN+rVV10 is usually too narrow, so it needn't be nearer the real one than the gap without."], "structure": {"cell": {"a": 8.23, "b": 4.06, "c": 9.821}, "sites": [["Bi", "4c", 0.1366, 0.25, 0.132], ["S", "4c", 0.3344, 0.25, 0.4483], ["Br", "4c", 0.0106, 0.25, 0.6742]], "relaxed_in": "r²SCAN+rVV10", "starting_structure": "a calculated one from the Materials Project"}, "values": {"static_permittivity": 35.4, "electronic_permittivity": 7.5, "ionic_permittivity": 27.9, "refractive_index": 2.74, "principal_refractive_indices": [2.516, 2.688, 2.992], "birefringence": 0.476, "reflectance_below_the_gap": 0.216, "electronic_polarisability_Å3_per_formula_unit": 13.4, "static_permittivity_tensor": [[12.1, 0, 0], [0, 72.6, 0], [0, 0, 21.4]], "electronic_permittivity_tensor": [[6.33, 0, 0], [0, 8.95, 0], [0, 0, 7.22]], "born_charges_e": [{"site": "Bi", "mean": 4.25, "tensor": [[2.99, 0, 0.35], [0, 5.82, 0], [1.09, 0, 3.93]]}, {"site": "S", "mean": -2.12, "tensor": [[-1.36, 0, -0.02], [0, -2.98, 0], [0.7, 0, -2.02]]}, {"site": "Br", "mean": -2.12, "tensor": [[-1.62, 0, 0.62], [0, -2.83, 0], [0.96, 0, -1.91]]}], "infrared_active_frequencies_cm-1": [42, 49, 55, 80, 83, 109, 116, 211, 251, 254, 287, 297], "permittivity_that_each_adds": [0.5, 2.63, 20.1, 0.02, 0.84, 1.66, 0.37, 1.08, 0.25, 0.14, 0.17, 0.08], "other_optical_frequencies_cm-1": [28, 43, 45, 49, 56, 71, 75, 76, 87, 92, 92, 107, 124, 145, 209, 238, 240, 249, 257, 292, 294], "highest_polar_longitudinal_frequency_cm-1": 304}, "measured": ["Measured: highest zone-centre phonon 286.7 cm⁻¹ (Raman spectroscopy)."], "ground_state": {"method": "r²SCAN+rVV10", "program": "dft", "energy_above_hull_meV_per_atom": 0, "magnetic_order": "none"}, "notes_on_the_results": {"notes": ["Of the 27.9 that the ions add to the mean permittivity, 20.1 comes from the vibration at 55 cm⁻¹ (kinetic energy 68% Br and 31% Bi) and 2.63 from that at 49 cm⁻¹ (80% Bi and 13% Br). The lowest vibration that adds 0.1 or more is at 42 cm⁻¹ (65% Bi and 27% Br), and adds 0.50. The polar vibrations' mean frequency, weighted by what each adds and taken over inverse squares, is 58 cm⁻¹.", "The lowest optical vibration's kinetic energy is 89% Bi, and the highest one's 91% S.", "The structure's symmetry forbids piezoelectricity."]}, "run_times": {"this_property": ["r²SCAN+rVV10 finite-difference Γ-point phonons with their ground state (12 atoms, 60 k-points): 47 s on 16 vCPUs (AMD EPYC).", "r²SCAN DFPT permittivity and Born charges with their ground state (12 atoms, 60 k-points, further k-points of its own for the field's response): 15 s on 16 vCPUs (Intel Xeon).", "Together these used 17 vCPU-minutes."]}}